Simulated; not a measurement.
{"property": "adsorption energy", "adsorbate": "ZrCl4", "adsorbate_name": "zirconium tetrachloride", "adsorbate_formula": "Cl4Zr", "surface": "bare rutile TiO₂(110)", "series": ["Adsorption of compounds of Zr on bare rutile TiO₂(110), changing the ligands", "Adsorption of the compounds MCl4 on bare rutile TiO₂(110), changing the central atom M", "Adsorption of ZrCl4 on the bare (110) faces of rutile oxides, changing the metal", "Adsorption of ZrCl4 on bare TiO₂ and SrTiO₃, changing the form and face", "Adsorption of ZrCl4 on rutile TiO₂(110), changing how the surface is ended"], "definition": "The energy of the slab with one adsorbate, less those of the relaxed clean slab and the free adsorbate, so that a negative one means binding. It has no zero-point, thermal or spin–orbit term.", "method": "Plane-wave PAW DFT, with a dipole correction and Gaussian smearing of 0.01 eV, extrapolated to none. r²SCAN+rVV10 relaxed the slabs at a cutoff of 570 eV with a shifted 2×2 mesh. rev-vdW-DF2, RPBE-D3, HSE06-D3 and ωB97M-V are self-consistent single points on those structures, at 510 eV (570 for ωB97M-V). D3 is the dftd3 library's, with zero damping for RPBE and Becke–Johnson damping for HSE06. The free adsorbate is in a box, at Γ. The DFT code's cutoffs are the middle of a smooth edge, and its single points have its search for lower electronic states. The slab's runs have no spin, and that with the adsorbate was tested for a magnetic state.", "slab": "The slab was cut from the bulk crystal, with 3 trilayers, of which the lowest is held. Its back has split water, which stands in for the crystal below. Its cell has 78 O, 12 H and 36 Ti, and one adsorbate on one side, which is 0.87 per nm².", "search": "The learned potential PET-MAD with D3 and another learned potential proposed poses from 208 starts and 48 further moves. DFT took a few steps in 9 trials, and went on to relax 3. The search was for the whole molecule, and didn't look for its reactions, whose products may lie much lower. Starts were put in contact, so a barrier may lie between the gas and a structure here.", "known_errors": "Against 25 measured energies of small molecules on bare MgO, TiO₂ and ZnO, r²SCAN+rVV10 passed our check. It missed them by 0.12 eV on average (20% of their mean), always binding too strongly, and changes between like cases by 0.08 eV (23%). The other methods' errors in the energies were 9% in rev-vdW-DF2, 17% in RPBE-D3, 24% in HSE06-D3 and 19% in ωB97M-V. None of those adsorbates had Cl or Zr, so this case counts as unchecked. In 76 adsorptions of molecules on silicon and, less often, its oxide and nitride, mostly weak ones, the mean differences from our values corrected to CCSD(T) were 8% (0.05 eV) for r²SCAN+rVV10, 10% for rev-vdW-DF2, 12% for ωB97M-V, 15% for RPBE-D3 and 17% for HSE06-D3. In 70 random cases, two searches that were at least as thorough as this one differed by over 0.05 eV in five (by up to 1.2 eV, or about 50%), and in a sixth only one of them found a minimum with the molecule whole. So a lower structure is missed in a few per cent or more. In 25 cases, 1.3 to 2 times the area moved the energy by 0.02 eV on average (1%), and 0.19 at most. In 27 cases on nine crystalline faces, a slab half as thick again moved it by 0.01 eV on average (1%) and 0.08 at most, but on rutile TiO₂(110) the thickness moved it by up to 0.3 eV (12%).", "notes": ["Binding on this face swings with the number of layers. On the bare slab, split water is bound about 0.1 eV (8%) more strongly than the mean for six and seven layers, and NH₃ within 2% of it. The slab's highest filled level lies in its lower half, about 0.3 eV inside the upper half's gap."], "adsorption_energy_eV": {"r²SCAN+rVV10": -2.27, "rev-vdW-DF2": -1.86, "RPBE-D3": -1.58, "HSE06-D3": -2.59, "ωB97M-V": -2.41}, "agreement": "The 5 functionals agree on the sign. They span 1.01 eV, or 44% of r²SCAN+rVV10's value.", "lower_product_from_another_start": {"about": "So in r²SCAN+rVV10 the whole adsorbate is at best metastable. The barrier to this wasn't calculated and may be high, and other products may lie lower.", "binding": "It is split into Cl3Zr (bonded to the surface's O and Ti) and Cl (bonded to the surface's Ti). Within the adsorbate 1 Zr–Cl bond opened. Within the slab 1 Ti–O bond opened.", "energy_from_the_same_zero_eV": {"r²SCAN+rVV10": -3.08, "rev-vdW-DF2": -2.65, "RPBE-D3": -2.32, "HSE06-D3": -3.46, "ωB97M-V": -3.28}}, "log10_of_the_desorption_rate_per_s": {"about": "Only an estimate, which takes the binding energy for the barrier. Its prefactor of 1e16 per second is assumed, and could be off by two or three powers of ten. Each 0.1 eV of error in the energy is about another, and r²SCAN+rVV10 mostly binds too strongly, so the true rate is probably higher, and may lie outside the range. A reaction may come first.", "150 °C": {"r²SCAN+rVV10": -11, "range_over_the_functionals": [-15, -3]}, "300 °C": {"r²SCAN+rVV10": -4, "range_over_the_functionals": [-7, 2]}}, "in_r²SCAN+rVV10": {"geometry": {"about": "A bond here is a distance within 0.4 Å of the sum of two covalent radii, or 0.3 Å with H.", "binding": "Its Zr is bonded to 2 O of the surface; 2 of its Cl are each bonded to 1 Ti of the surface.", "bonds_to_the_surface": {"adsorbate Zr (which had bonds to 4 Cl) to surface O (which had bonds to 2 Ti)": {"ang": [2.1, 2.1], "bond_index_ICOBI": [0.61, 0.6]}, "adsorbate Cl (which had bonds to 1 Zr) to surface Ti (which had bonds to 5 O)": {"ang": [2.42, 2.43], "bond_index_ICOBI": [0.55, 0.54]}}, "height_of_its_lowest_Cl_over_the_outermost_O_ang": 1.18, "its_most_changed_bonds_free_and_adsorbed_ang": {"Zr–Cl": [[2.323, 2.678], [2.324, 2.675], [2.323, 2.406], [2.323, 2.367]]}, "largest_move_in_the_slab_but_for_H_ang": {"Ti": 0.45}, "shortest_distance_to_its_periodic_images_ang": 7.57}, "parts_of_the_energy_eV": {"straining_the_slab": 2.46, "straining_the_adsorbate": 3.21, "joining_the_two_in_those_shapes": -7.94}, "rVV10's_term_within_the_whole_eV": -0.65, "bader_charges_e": {"net_on_the_adsorbate's_atoms": 0.04, "at_its_closest_bonds_before_and_after": {"adsorbate Zr (which had bonds to 4 Cl)": [2.35, 2.51], "surface O (which had bonds to 2 Ti)": [-1.04, -1.21], "adsorbate Cl (which had bonds to 1 Zr)": [-0.59, -0.62], "surface Ti (which had bonds to 5 O)": [2.33, 2.34]}}, "dipole_of_the_free_adsorbate_debye": 0.01, "shift_of_the_vacuum_level_on_adsorption_eV": 1.12, "vibrations": {"about": "Harmonic and unscaled. The slab is fixed but for atoms bonded to the adsorbate (unless 6.5 or more times as heavy as their partner), so some modes are partly the slab's. The zero-point change is with all of it fixed. The adsorbed list has only modes with over 12% of their kinetic energy on the adsorbate, so it may lack the Zr–O stretching against the surface, in which mostly the slab's lighter atom moves. Modes against the surface are rough, and those under 100 cm⁻¹ aren't listed.", "free_per_cm": [425, 423, 422, 373, 105, 104, 104], "adsorbed_per_cm": [388, 340, 311, 288, 232, 213, 211, 189, 186, 177, 158, 150, 142, 112], "change_of_zero_point_energy_on_adsorption_eV": 0.04}, "other_relaxed_structures": [{"binding": "Its Zr is bonded to 1 O of the surface; 1 of its Cl is bonded to 1 Ti of the surface.", "closest_bonds": ["adsorbate Zr (which had bonds to 4 Cl) to surface O (which had bonds to 2 Ti), 2.00 Å", "adsorbate Cl (which had bonds to 1 Zr) to surface Ti (which had bonds to 5 O), 2.44 Å"], "energy_from_the_same_zero_eV": -1.91}], "structure": {"about": "In Å, from the slab's nearest atom, with z along the outward normal.", "cell_ang": [[10.972, 0.0, 0.0], [3.312, 10.46, 0.0], [0.0, 0.0, 31.0]], "adsorbate": ["Zr -1.50 -0.28 1.44", "Cl -0.14 -2.13 2.16", "Cl -1.86 0.23 3.73", "Cl -1.43 2.39 1.20", "Cl -4.05 0.47 1.20"], "nearest_atoms_of_the_slab": ["O 0.00 0.00 0.00", "O -2.21 -1.62 0.00", "Ti -1.74 2.57 -1.19", "Ti -4.13 0.81 -1.20", "O -2.20 0.69 -1.25", "O 0.23 2.47 -1.25", "O -4.64 -1.09 -1.25", "Ti -0.99 -0.97 -1.47", "O -1.26 4.46 -1.10", "O -6.08 0.93 -1.10", "O -3.67 2.69 -1.12", "O 0.15 -2.52 -1.19", "O -3.66 5.18 0.04", "O -6.04 3.43 0.04", "Ti 0.62 4.33 -1.43", "Ti -6.52 -0.90 -1.43", "Ti 1.37 0.85 -1.02"]}}, "orbital_levels_from_the_vacuum_eV": {"about": "A thin slab's edges differ from a thick crystal's, and may be those of either face. An empty level within 1.2 eV of the vacuum is left out.", "r²SCAN+rVV10": {"clean_slab_over_the_whole_zone": {"highest_filled": -7.53, "lowest_empty": -5.3}, "free_adsorbate": {"highest_filled": -8.67, "lowest_empty": -3.37}, "clean_slab_on_the_mesh": {"highest_filled": -7.59, "lowest_empty": -5.22}, "with_the_adsorbate_on_the_mesh": {"highest_filled": -8.0, "lowest_empty": -6.3, "shares_of_those_on_the_adsorbate": [0.96, 0.0]}}, "HSE06": {"clean_slab_over_the_whole_zone": {"highest_filled": -8.26, "lowest_empty": -4.88}, "free_adsorbate": {"highest_filled": -9.3, "lowest_empty": -3.11}, "clean_slab_on_the_mesh": {"highest_filled": -8.33, "lowest_empty": -4.82}, "with_the_adsorbate_on_the_mesh": {"highest_filled": -8.6, "lowest_empty": -5.92, "shares_of_those_on_the_adsorbate": [0.96, 0.0]}}}, "runs_below": "They are those on the slab with its adsorbate, and any that ran out of memory. The references' had like inputs, and are left out with their warnings. The first steps were stopped after six on purpose, which the DFT code can call a failure.", "run_times": ["relaxations with a learned potential, and not DFT (131 atoms): 36 s on one shared H100.", "search for poses with the learned potential PET-MAD-S 1.6.0 and D3 (131 atoms): 1,069 s on 16 vCPUs (AMD EPYC).", "r²SCAN+rVV10 first steps from several poses in the DFT code, 3 runs (131 atoms): 561 to 767 s each on 8 vCPUs (AMD EPYC).", "r²SCAN+rVV10 relaxation, 3 runs (131 atoms): 163 to 576 s each on 8 vCPUs (AMD EPYC).", "r²SCAN+rVV10 forces at displaced structures, for vibrations, in the DFT code (131 atoms): 6,121 s on 8 vCPUs (AMD EPYC).", "r²SCAN+rVV10 single point, 3 runs (131 atoms): 384 to 580 s each on 16 vCPUs (AMD EPYC, Intel Xeon).", "rev-vdW-DF2 and RPBE single points, 2 runs (131 atoms): 93 to 116 s each on 8 vCPUs (AMD EPYC).", "HSE06 single point, 2 runs (131 atoms): 30 to 35 s each on one H200.", "ωB97M-V single point, 2 runs (131 atoms): 66 to 77 s each on one H200."]}